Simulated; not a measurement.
{"formula": "Fr3CeF6", "space_group": "C2/m", "property": "electric field gradients and quadrupole couplings", "method": {"name": "r²SCAN+U (U = 1 eV on Ce)", "program": "dft", "known_error": "In our tests on 74 crystals, none a known magnet or with a U, 83 quadrupole couplings lay typically 10% from the measured ones, but small ones can be far off, and in four salts with nearly degenerate d orbitals Fe's Mössbauer splittings were mostly 1.6 to 3 times too large."}, "notes": ["The gradients are for atoms at rest. Vzz is the tensor's principal value of largest size. A site's number counts its element's sites in the structure's order.", "Spin–orbit coupling is left out, which can move the gradients at and beside Ce. In our tests it moved some heavy elements' by next to nothing, and Bi's in Bi₂Se₃ by over half.", "We haven't compared a gradient at Fr1 and Fr2 with measurement, so the known error doesn't cover it.", "The gradients are those of the magnetic state, whose order, uneven filling of the orbitals or slight distortion can give a site a gradient or an asymmetry that the structure's symmetry forbids. Where it makes a site's atoms differ, the largest is given.", "The remaining notes are on the crystal's structure and ground state.", "Nearly all the compounds of Fr from which the hull is built are copies of like elements' compounds, so a missing competing phase is likelier than usual.", "In our tests on UO₂, CeO₂ and CeF₃, the gap in r²SCAN+U was about 1 to 3 eV too narrow (against the measured gaps in Chen and Kaltsoyannis, J. Phys. Chem. C 126, 11426, 2022; Lukens et al., Chemical Science, 2023; and Itoh et al., Journal of Luminescence, 2009).", "r²SCAN+U can choose the wrong magnetic order, or give one to a crystal that really has none."], "caution": "Some of these results are doubtful; see the notes after them.", "values": {"sites": {"Fr1": {"Vzz_1e21_V_per_m2": -14.6, "asymmetry": 0.32}, "Fr2": {"Vzz_1e21_V_per_m2": -13.2, "asymmetry": 0.83}, "Ce": {"Vzz_1e21_V_per_m2": null}, "F1": {"Vzz_1e21_V_per_m2": -0.45, "asymmetry": 0.82, "Vzz_axis": "at 78° to its shortest bond (to Ce)"}, "F2": {"Vzz_1e21_V_per_m2": 0.39, "asymmetry": 0.72, "Vzz_axis": "at 74° to its shortest bond (to Ce)"}}}, "structure": {"cell": {"a": 12.238, "b": 7.103, "c": 7.34, "beta": 123.76}, "sites": [["Fr", "2a", 0, 0, 0], ["Fr", "4i", 0.2448, 0, 0.7302], ["Ce", "2d", 0, 0.5, 0.5], ["F", "4i", 0.2915, 0, 0.1838], ["F", "8j", 0.0662, 0.2735, 0.3559]], "relaxed_in": "r²SCAN+U (U = 1 eV on Ce)", "starting_structure": "a guess, made by putting other elements into another crystal's structure, with its cell estimated from like compounds, by learned potentials and a fit to DFT's volumes"}, "ground_state": {"method": "r²SCAN+U", "program": "dft", "energy_above_hull_meV_per_atom": 0, "magnetic_order": "ferromagnetic", "kind_of_order_is_decided_in_this_method": false}, "notes_on_the_results": {"notes": ["In 10²¹ V/m², Vzz comes out as −2.28 (asymmetry 0.86) at Ce. That isn't given as a value, since the f shell may be partly filled, and this calculation can't be relied on for which of its orbitals are filled.", "By Löwdin's projections, F1's p orbital along the axis of Vzz holds 1.91 electrons, and the two across it 1.90 each on average; F2's p orbital along the axis of Vzz holds 1.91 electrons, and the two across it 1.90 each on average. These counts move charge from anions to cations, so they compare only between sites with like neighbours, and to about 0.03 electron. In our tests an imbalance of under 0.2 electron followed the gradient poorly.", "Where the asymmetry is near 1, Vzz's sign and axis say little.", "The remaining notes are on the crystal's structure and ground state.", "The magnetic order is undecided, since the lowest states are too close to rank with confidence. The spins lie 7.1 Å or more apart and hardly couple, so they would be paramagnetic at all but the lowest temperatures.", "The electrons with a U may settle in several states, and this is the lowest that a search found in this cell."]}, "run_times": {"this_property": ["r²SCAN+U single point with electric field gradients (10 atoms, 144 k-points, spin-polarised): 24 s on 16 vCPUs (Intel Xeon).", "r²SCAN+U single point (10 atoms, 144 k-points, spin-polarised): 42 s on 16 vCPUs (Intel Xeon).", "Together these used 18 vCPU-minutes."]}}